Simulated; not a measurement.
{"formula": "Na3P3O6N3H3·H2O", "space_group": "C2", "property": "electronic permittivity and Born charges", "method": {"name": "HSE06 perturbation theory, with the ions held, on the structure from r²SCAN", "program": "dft", "known_error": "In our tests of HSE06 on 19 crystals without moments, the electronic permittivity was typically 2% from the measured one, and at worst 35% too low, but no tested crystal was molecular or hydrogen-bonded."}, "notes": ["The indices and the reflectance, at normal incidence, hold well below the gap and above the vibrations, and the polarisability is by Clausius and Mossotti's relation. A single permittivity is a mean over directions, and the single index and the reflectance follow from the mean electronic permittivity. The principal indices are listed lowest first, and the birefringence is their spread.", "Tensors have x along a and y in the plane of a and b, and a Born tensor is that of the atom at its site's listed position, with a row for each direction of the field. An element's sites are numbered in the structure's order.", "The structure's stability wasn't tested in HSE06.", "The remaining notes are on the crystal's structure and ground state.", "The gap in r²SCAN is typically 20 to 30% too narrow, by our tests."], "values": {"electronic_permittivity": 2.38, "refractive_index": 1.54, "principal_refractive_indices": [1.535, 1.547, 1.55], "birefringence": 0.016, "reflectance_below_the_gap": 0.046, "electronic_polarisability_Å3_per_formula_unit": 16.7, "electronic_permittivity_tensor": [[2.4, 0, -0.02], [0, 2.39, 0], [-0.02, 0, 2.36]], "born_charges_e": [{"site": "Na1", "mean": 1.14, "tensor": [[1.3, 0, -0.04], [0, 1.23, 0], [0.01, 0, 0.89]]}, {"site": "Na2", "mean": 1.14, "tensor": [[1.32, 0, -0.01], [0, 1.23, 0], [0.02, 0, 0.89]]}, {"site": "Na3", "mean": 1.16, "tensor": [[1.2, -0.01, 0], [-0.01, 1.04, 0], [0, -0.02, 1.23]]}, {"site": "Na4", "mean": 1.17, "tensor": [[1.12, -0.07, -0.06], [-0.13, 1.11, 0.01], [-0.01, -0.04, 1.29]]}, {"site": "P1", "mean": 2.92, "tensor": [[2.88, 0.03, -0.01], [-0.27, 3.07, 0.11], [-0.15, 0.13, 2.81]]}, {"site": "P2", "mean": 2.93, "tensor": [[2.89, 0.02, -0.01], [0.39, 3.17, -0.11], [-0.07, -0.07, 2.73]]}, {"site": "P3", "mean": 2.97, "tensor": [[3.1, -0.05, -0.05], [-0.01, 2.92, 0.05], [0.37, 0.08, 2.88]]}, {"site": "O1", "mean": -1.18, "tensor": [[-0.89, 0, -0.03], [0, -1.17, 0], [0.03, 0, -1.47]]}, {"site": "O2", "mean": -1.23, "tensor": [[-0.98, 0, -0.1], [0, -1.11, 0], [-0.04, 0, -1.61]]}, {"site": "O3", "mean": -1.59, "tensor": [[-1.65, -0.35, -0.02], [-0.39, -1.77, -0.38], [-0.06, -0.48, -1.35]]}, {"site": "O4", "mean": -1.56, "tensor": [[-1.56, 0.3, -0.01], [0.36, -1.82, 0.39], [-0.05, 0.45, -1.31]]}, {"site": "O5", "mean": -1.46, "tensor": [[-2.17, 0.03, 0.02], [0.01, -1.15, 0], [-0.25, -0.01, -1.05]]}, {"site": "O6", "mean": -1.45, "tensor": [[-1.89, 0.18, 0.29], [0.44, -1.27, -0.14], [0.35, -0.05, -1.19]]}, {"site": "O7", "mean": -1.49, "tensor": [[-1.5, -0.02, 0.22], [-0.01, -1.03, 0.1], [0.26, 0.13, -1.94]]}, {"site": "O8", "mean": -1.43, "tensor": [[-1.8, -0.12, 0.32], [-0.36, -1.16, 0.12], [0.42, 0.07, -1.33]]}, {"site": "N1", "mean": -1.58, "tensor": [[-1.38, -0.02, -0.25], [-0.05, -2.14, -0.07], [-0.1, -0.06, -1.23]]}, {"site": "N2", "mean": -1.57, "tensor": [[-1.25, 0.25, -0.05], [0.14, -1.66, 0.33], [-0.12, 0.3, -1.79]]}, {"site": "N3", "mean": -1.54, "tensor": [[-1.18, -0.21, -0.09], [-0.1, -1.57, -0.27], [-0.14, -0.24, -1.88]]}, {"site": "H1", "mean": 0.66, "tensor": [[0.33, -0.02, 0.05], [0.03, 0.63, -0.53], [-0.04, -0.46, 1.03]]}, {"site": "H2", "mean": 0.63, "tensor": [[0.33, -0.02, 0.02], [-0.07, 0.7, 0.43], [-0.06, 0.42, 0.87]]}, {"site": "H3", "mean": 0.46, "tensor": [[0.89, -0.06, 0.12], [-0.05, 0.12, 0], [0.03, 0.01, 0.37]]}, {"site": "H4", "mean": 0.44, "tensor": [[0.69, -0.13, -0.19], [-0.09, 0.37, 0.16], [-0.19, 0.16, 0.25]]}, {"site": "H5", "mean": 0.4, "tensor": [[0.58, 0.08, -0.21], [0.04, 0.34, -0.14], [-0.2, -0.15, 0.27]]}]}, "structure": {"cell": {"a": 9.814, "b": 12.214, "c": 7.627, "beta": 104.12}, "sites": [["Na", "2a", 0, 0, 0], ["Na", "2a", 0, 0.3001, 0], ["Na", "4c", 0.12, 0.1569, 0.3839], ["Na", "4c", 0.2244, 0.4468, 0.4306], ["P", "4c", 0.1386, 0.5338, 0.8076], ["P", "4c", 0.1451, 0.7758, 0.8291], ["P", "4c", 0.2293, 0.1463, 0.8431], ["O", "2b", 0, 0.3017, 0.5], ["O", "2b", 0, 0.9911, 0.5], ["O", "4c", 0.0186, 0.4523, 0.7657], ["O", "4c", 0.032, 0.8619, 0.792], ["O", "4c", 0.0787, 0.1488, 0.8541], ["O", "4c", 0.224, 0.2937, 0.2368], ["O", "4c", 0.2355, 0.6353, 0.3368], ["O", "4c", 0.2363, 0.0143, 0.2687], ["N", "4c", 0.0708, 0.6575, 0.7418], ["N", "4c", 0.192, 0.7593, 0.0551], ["N", "4c", 0.1916, 0.5385, 0.0345], ["H", "4c", 0.0101, 0.9427, 0.6059], ["H", "4c", 0.0226, 0.3506, 0.6052], ["H", "4c", 0.0368, 0.6585, 0.2972], ["H", "4c", 0.1246, 0.7958, 0.1207], ["H", "4c", 0.1168, 0.507, 0.0929]], "relaxed_in": "r²SCAN", "starting_structure": "a measured one from the Crystallography Open Database"}, "ground_state": {"method": "r²SCAN", "program": "dft", "energy_above_hull_meV_per_atom": 27, "magnetic_order": "none"}, "run_times": {"this_property": ["HSE06 single point (42 atoms, 8 k-points): 20 s on 16 vCPUs (Intel Xeon).", "HSE06 DFPT permittivity and Born charges with their ground state (42 atoms, 8 k-points, further k-points of its own for the field's response): 3.8 min on 16 vCPUs (Intel Xeon).", "Together these used 67 vCPU-minutes."]}}